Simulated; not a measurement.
{"formula": "ZnIn2Sn", "space_group": "P4/mmm", "property": "plasma frequency and Fermi velocity", "method": {"name": "r²SCAN", "program": "The DFT code and BoltzTraP2 26.3.1", "known_error": "In our tests on 28 metals, its plasma frequencies missed the measured ones by 13% in the median and were mostly too high, most of all in the magnets Fe and FeSn, at 1.7 and 2.6 times the measured."}, "notes": ["BoltzTraP2 interpolated the bands from 500 irreducible k-points. The sums over the Fermi surface are at 300 K, without spin–orbit coupling. The plasma frequency is Drude's, unscreened. All electrons are taken to have one mean free path λ, which isn't calculated. Correlations that make electrons heavier are left out.", "The remaining notes are on the crystal's structure and ground state.", "r²SCAN puts grey tin, the reference for Sn, about 0.1 eV per atom too far below white tin, the metal (against the real difference in Mehl et al., arXiv:2010.07168). So a metal's formation energy can be about 0.1 eV too high for each Sn atom, as our fit to measured intermetallics also finds, with a wide scatter. That changes its energy above the hull only where elemental Sn is a competing phase."], "structure": {"cell": {"a": 4.322, "c": 5.105}, "sites": [["Zn", "1a", 0, 0, 0], ["In", "2e", 0, 0.5, 0.5], ["Sn", "1c", 0.5, 0.5, 0]], "relaxed_in": "r²SCAN", "starting_structure": "a calculated one from the Alexandria database"}, "values": {"plasma_frequency_eV": 9.89, "rms_fermi_velocity_1e5_m_per_s": 14.8, "resistivity_times_mean_free_path_1e-16_ohm_m2": 7.72, "lowest_plasma_frequency_eV": 9.71, "highest_plasma_frequency_eV": 9.99, "resistivity_times_mean_free_path_along_best_axis_1e-16_ohm_m2": 7.6, "resistivity_times_mean_free_path_along_worst_axis_1e-16_ohm_m2": 8.0}, "ground_state": {"method": "r²SCAN", "program": "dft", "energy_above_hull_meV_per_atom": 162, "magnetic_order": "none"}, "notes_on_the_results": {"notes": ["The plasma frequency is 9.99 eV in the ab plane and 9.71 along c, with a root mean square of 9.89. On their own k-mesh, these sums have 0.41 states per eV and atom at the Fermi level.", "The resistivity times λ is 7.60 × 10⁻¹⁶ Ω m² in the ab plane and 8.00 along c, with a harmonic mean of 7.72."]}, "run_times": {"this_property": ["r²SCAN single point with band energies, 5 runs (4 atoms, 490 k-points): from 6 s (bands at 90 k-points) to 15 s (bands at 320 k-points) on 4 vCPUs, summing to 56 s.", "BoltzTraP2, band interpolation and Boltzmann transport, 3 runs (4 atoms): from 9 s (5 bands, 90 irreducible k-points) to 10 s (4 bands, 210 irreducible k-points) on 4 vCPUs (AMD EPYC), summing to 28 s.", "Together these used 5.6 vCPU-minutes."]}}